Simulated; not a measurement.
{"formula": "Na2Se", "space_group": "Fm-3m", "property": "point defect", "of": {"defect": "V on Na's site"}, "method": {"name": "HSE06 supercell at one k-point, with the atoms held where r²SCAN+rVV10 left them after a search in PBEsol, and corrected for its size", "program": "VASP 6.6.1, with our DFT code for the band gap and the permittivities, and pydefect 0.10.1 for the correction", "known_error": "Twelve levels of V to Ni in five semiconductors, none an oxide or halide, lay 0.2 eV too near the valence band on average and up to 0.75."}, "notes": ["Charges from +4 to −2 were calculated, in a supercell of 48 atoms whose images lie 11.7 Å apart. There, at one mean-value k-point, away from Γ, VASP relaxed 36 defect structures with PBEsol, and then, with r²SCAN+rVV10, the best at each charge that the defect held. A relaxation stops, often at its first step in the second functional, once it is predicted to gain under 4 meV more in the first or 8 meV in the second, and that gain is counted. One that runs out of steps may have up to 50 meV left. The size correction (after Kumagai and Oba) uses a static permittivity of 6.3.", "VASP then ran HSE06 on four of the defect's structures and on the perfect cell, with the atoms held. Those are the states that were stable in r²SCAN or might become so, with any other spin that lay lowest in PBEsol but that neither of the two could hold, and the hybrid hasn't tested any other charge. The valence-band top is the perfect cell's highest level, moved by r²SCAN's step from its k-point to the true top, and the gap of 3.0 eV is HSE06's by our DFT code.", "Where V has a partly filled d or f shell, its levels are less sure, since its structures and spins come from semilocal functionals, and a hybrid too can misplace such a shell.", "Only the nearest neighbours are listed, so longer bonds may be left out.", "The remaining notes are on the crystal's structure and ground state.", "The gap in r²SCAN+rVV10 is typically 20 to 30% too narrow, by our tests."], "caution": "Some of these results are doubtful; see the notes after them.", "structure": {"cell": {"a": 6.751}, "sites": [["Na", "8c", 0.25, 0.25, 0.25], ["Se", "4a", 0, 0, 0]], "relaxed_in": "r²SCAN+rVV10", "starting_structure": "a measured one from the Crystallography Open Database"}, "values": {"host_band_gap_eV": 3.04, "stable_charges": [2, 1, 0], "transition_levels": [{"charges": "+2/+1", "above_valence_band_eV": 0.95, "below_conduction_band_eV": 2.09}, {"charges": "+1/0", "above_valence_band_eV": 2.93, "below_conduction_band_eV": 0.11}]}, "ground_state": {"method": "r²SCAN+rVV10", "program": "our DFT code", "energy_above_hull_meV_per_atom": 0, "magnetic_order": "none"}, "notes_on_the_results": {"notes": ["As the Fermi level rises through the gap, the defect's charge goes from +2 to +1, then 0. (+2/+1) lies 0.95 eV above the valence-band top and 2.09 eV below the conduction-band bottom. (+1/0) lies 2.93 eV above the valence-band top and 0.11 eV below the conduction-band bottom. No negative state was found to be stable in the gap.", "Counting from the valence-band top, the study from r²SCAN+rVV10's energies, in the same gap, has (+2/+1) at 1.12 eV; (+1/0) at 2.80 eV.", "At a charge of +2, with two unpaired electrons and 95% of the atoms' spin on one V, it has 4 Se at 2.54 Å and 6 Na at 3.50 Å, where Na had 4 Se at 2.92 Å and 6 Na at 3.38 Å. At a charge of +1, with three unpaired electrons and 99% of the atoms' spin on one V, it has 4 Se at 2.67 Å and 6 Na at 3.44 to 3.47 Å, where Na had 4 Se at 2.92 Å and 6 Na at 3.38 Å. At a charge of 0, with four unpaired electrons and 97% of the atoms' spin on one V, it has 4 Se at 2.77 Å and 6 Na at 3.39 to 3.42 Å, where Na had 4 Se at 2.92 Å and 6 Na at 3.38 Å.", "HSE06 often makes so wide a gap too narrow, by a few tenths of an eV or, in the widest, by over 2 eV, so levels may lie further from one edge or both than is given, and one just inside the true gap may be missed.", "The remaining notes are on the crystal's structure and ground state.", "Learned potentials relaxed some other structures of this formula and put them higher, and DFT didn't calculate them, so one may still be lower."]}, "run_times": {"this_property": ["Our DFT code, r²SCAN single point, 2 runs (3 atoms): 4 s (5×5×5 k-mesh) and 5 s (8×8×8 k-mesh) on 4 vCPUs (AMD EPYC).", "Our DFT code, r²SCAN single point with band energies, 2 runs (3 atoms, 5×5×5 k-mesh): 5 s (bands at 9 k-points) and 6 s (bands at 47 k-points) on 4 vCPUs (AMD EPYC).", "Our DFT code, HSE06 single point with band energies (3 atoms, 5×5×5 k-mesh, bands at 1 k-point): 8 s on 16 vCPUs (AMD EPYC).", "Our DFT code, r²SCAN single point with band energies (3 atoms, 6×6×6 k-mesh, bands at 4 k-points): 6 s on 4 vCPUs (AMD EPYC).", "Our DFT code, r²SCAN DFPT Γ-point phonons, permittivity and Born charges with their ground state (3 atoms, 6×6×6 k-mesh, further k-points of its own for the field's response): 21 s on 4 vCPUs (AMD EPYC).", "pydefect, finite-size charge corrections, 38 runs: 1 to 2 s each on 4 vCPUs, summing to 74 s.", "Its runs, timed or not, include those on the perfect crystal, and the semilocal search for the defect's structures."]}}